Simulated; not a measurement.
{"formula": "SrYMg2Ni8", "space_group": "R3m", "property": "plasma frequency and Fermi velocity", "method": {"name": "r²SCAN", "program": "The DFT code and BoltzTraP2 26.3.1", "known_error": "In our tests on 28 metals, its plasma frequencies missed the measured ones by 13% in the median and were mostly too high, most of all in the magnets Fe and FeSn, at 1.7 and 2.6 times the measured."}, "notes": ["BoltzTraP2 interpolated the bands from 396 irreducible k-points. The sums over the Fermi surface are at 300 K, without spin–orbit coupling. The plasma frequency is Drude's, unscreened. All electrons are taken to have one mean free path λ, which isn't calculated. Correlations that make electrons heavier are left out.", "These are the figures of the magnetic order that is given, and can change much with that order."], "caution": "The crystal's structure or ground state is in some doubt; see the notes after the results.", "values": {"plasma_frequency_eV": 2.96, "rms_fermi_velocity_1e5_m_per_s": 2.32, "resistivity_times_mean_free_path_1e-16_ohm_m2": 16.9, "lowest_plasma_frequency_eV": 2.83, "highest_plasma_frequency_eV": 3.02, "resistivity_times_mean_free_path_along_best_axis_1e-16_ohm_m2": 16.2, "resistivity_times_mean_free_path_along_worst_axis_1e-16_ohm_m2": 18.4, "spin_polarisation_of_current_percent": 13}, "structure": {"cell": {"a": 4.958, "c": 24.328}, "sites": [["Sr", "3a", 0, 0, 0], ["Y", "3a", 0, 0, 0.4993], ["Mg", "3a", 0, 0, 0.3752], ["Mg", "3a", 0, 0, 0.8744], ["Ni", "3a", 0, 0, 0.1875], ["Ni", "3a", 0, 0, 0.6881], ["Ni", "9b", 0.1631, 0.8369, 0.7725], ["Ni", "9b", 0.1666, 0.8334, 0.2679]], "relaxed_in": "r²SCAN", "starting_structure": "a calculated one, made by putting other elements into a structure from the Materials Project or the Crystallography Open Database and relaxing it with the learned potential PET-OMat"}, "ground_state": {"method": "r²SCAN", "program": "dft", "energy_above_hull_meV_per_atom": 67, "magnetic_order": "ferromagnetic", "kind_of_order_is_decided_in_this_method": false}, "notes_on_the_results": {"notes": ["The plasma frequency is 3.02 eV in the ab plane and 2.83 along c, with a root mean square of 2.96.", "The resistivity times λ is 16.2 × 10⁻¹⁶ Ω m² in the ab plane and 18.4 along c, with a harmonic mean of 16.9.", "The mean plasma frequency is 2.23 eV for the majority spin and 1.95 eV for the minority spin, which add in squares. In these sums the two spins have 0.13 and 0.77 states per eV and atom, with root-mean-square velocities of 4.64 and 1.65 × 10⁵ m/s. With one relaxation time, the current's spin polarisation is 13%, in favour of the majority spin.", "The remaining notes are on the crystal's structure and ground state.", "The magnetic order is undecided, since the lowest states are too close to rank with confidence. DFT often gives a metal weak moments that the real one lacks, so this one's may not be real."]}, "run_times": {"this_property": ["r²SCAN single point with band energies, 5 runs (12 atoms, 512 k-points, spin-polarised): from 36 s (bands at 58 k-points) to 2.5 min (bands at 320 k-points) on 16 vCPUs (Intel Xeon), summing to 8.1 min.", "BoltzTraP2, band interpolation and Boltzmann transport, 3 runs (12 atoms): from 5 s (18 bands, 58 irreducible k-points) to 7 s (19 bands, 396 irreducible k-points) on 4 vCPUs (Intel Xeon), summing to 18 s.", "Together these used 2.2 vCPU-hours."]}}